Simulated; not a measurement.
{"formula": "LaHgTc2O8", "space_group": "P-3m1", "property": "plasma frequency and Fermi velocity", "method": {"name": "r²SCAN+rVV10", "program": "The DFT code and BoltzTraP2 26.3.1", "known_error": "In our tests on 28 metals, its plasma frequencies missed the measured ones by 13% in the median and were mostly too high, most of all in the magnets Fe and FeSn, at 1.7 and 2.6 times the measured."}, "notes": ["BoltzTraP2 interpolated the bands from 303 irreducible k-points. The sums over the Fermi surface are at 300 K, without spin–orbit coupling. The plasma frequency is Drude's, unscreened. All electrons are taken to have one mean free path λ, which isn't calculated. Correlations that make electrons heavier are left out.", "These are the figures of the magnetic order that is given, and can change much with that order.", "The remaining notes are on the crystal's structure and ground state.", "Without a U, r²SCAN+rVV10 can turn an insulating oxide or halide with moments into a metal.", "r²SCAN+rVV10 can give a metal moments that are too large, or that the real one lacks, and can choose the wrong order."], "caution": "The crystal's structure or ground state is in some doubt; see the notes after the results.", "values": {"plasma_frequency_eV": 1.09, "rms_fermi_velocity_1e5_m_per_s": 1.52, "resistivity_times_mean_free_path_1e-16_ohm_m2": 67.0, "lowest_plasma_frequency_eV": 0.71, "highest_plasma_frequency_eV": 1.24, "resistivity_times_mean_free_path_along_best_axis_1e-16_ohm_m2": 55.6, "resistivity_times_mean_free_path_along_worst_axis_1e-16_ohm_m2": 113, "spin_polarisation_of_current_percent": 100}, "structure": {"cell": {"a": 6.416, "c": 7.077}, "sites": [["La", "1a", 0, 0, 0], ["Hg", "1b", 0, 0, 0.5], ["Tc", "2d", "1/3", "2/3", 0.2578], ["O", "2d", "1/3", "2/3", 0.4974], ["O", "6i", 0.1858, 0.8142, 0.1722]], "relaxed_in": "r²SCAN+rVV10", "starting_structure": "a calculated one from the Alexandria database"}, "ground_state": {"method": "r²SCAN+rVV10", "program": "dft", "energy_above_hull_meV_per_atom": 138, "magnetic_order": "ferromagnetic"}, "notes_on_the_results": {"notes": ["The plasma frequency is 1.24 eV in the ab plane and 0.71 along c, with a root mean square of 1.09.", "The resistivity times λ is 55.6 × 10⁻¹⁶ Ω m² in the ab plane and 113 along c, with a harmonic mean of 67.0.", "The mean plasma frequency is 1.09 eV for the majority spin and 0.04 eV for the minority spin, which add in squares. In these sums the two spins have 0.41 and 0.00 states per eV and atom. With one relaxation time, the current's spin polarisation is 100%, in favour of the majority spin.", "The remaining notes are on the crystal's structure and ground state.", "The crystal's strongest bonds, judged by their lengths, formed layers before its relaxation, and now form a three-dimensional network.", "The Tc ions lie on a symmetry axis and, by a rough count from the net moment, may have their d level partly filled. Uniform strains that split it led to no clearly lower state, but no run started from a Jahn–Teller distortion that alternates from ion to ion. So r²SCAN+rVV10 could have missed a gap that needs such a distortion, or an order of the orbitals or charges.", "The ground state's Fermi level lies about 0.4 eV above a gap of about 1.6 eV, with 1 electron between them for every 12 atoms."]}, "run_times": {"this_property": ["r²SCAN+rVV10 single point with band energies, 5 runs (12 atoms, 448 k-points, spin-polarised): from 18 s (bands at 116 k-points) to 32 s (bands at 320 k-points) on 16 vCPUs (Intel Xeon), summing to 2.1 min.", "BoltzTraP2, band interpolation and Boltzmann transport, 3 runs (12 atoms, 6 bands): from 3 s (55 irreducible k-points) to 4 s (303 irreducible k-points) on 4 vCPUs (AMD EPYC), summing to 11 s.", "Together these used 35 vCPU-minutes."]}}